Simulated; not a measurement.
{"formula": "Ga8SbAs7", "space_group": "F-43m", "property": "phonon spectrum", "method": {"name": "harmonic phonons by finite displacements in r²SCAN", "program": "The DFT code for the forces and phonopy 4.13 for the interpolation, with our own scripts for the force constants and sums", "known_error": "In our tests of r²SCAN on insulators without moments, the highest optical frequency at Γ, without any longitudinal shift, was typically 1.3% from the measured one (91 crystals) and the entropy at 298 K 1.2% (62), with nine in ten within about 6 and 4%, but one soft polar mode was 30% too low."}, "notes": ["The force constants are from frozen waves at 3 distinct wavevectors, on a superlattice that is at least 16 Å across.", "The LO–TO splitting is from Born charges and ε∞ found by perturbation theory with r²SCAN.", "The optical frequencies at Γ are without the shift of the longitudinal modes.", "The sums over the modes are given whether or not the crystal survives to each temperature, and leave out anharmonicity and thermal expansion.", "An instability between the calculated wavevectors could be missed, as could a weak one to a uniform strain.", "The Debye temperature is that of a Debye spectrum with the same mean frequency, and can lie far from the usual one, which rests on the sound waves.", "The dispersion's lines are in the reciprocal axes of the conventional cell, and run from Γ up to the wave that doubles the primitive cell. A point with * is interpolated, which is least sure for the lowest branches, and can make a real mode imaginary. At ζ = 0 the longitudinal modes have their shift for that direction.", "The values leave out spin–orbit coupling.", "The remaining notes are on the crystal's structure and ground state.", "With spin–orbit coupling a gap in r²SCAN is usually too narrow, so it needn't be nearer the real one than the gap without."], "caution": "The crystal's structure or ground state is in some doubt; see the notes after the results.", "structure": {"cell": {"a": 11.455}, "sites": [["Ga", "16e", 0.1295, 0.1295, 0.1295], ["Ga", "16e", 0.6247, 0.6247, 0.6247], ["Sb", "4a", 0, 0, 0], ["As", "4b", 0.5, 0.5, 0.5], ["As", "24g", 0.0001, 0.25, 0.25]], "relaxed_in": "r²SCAN", "starting_structure": "an ordered model of a disordered alloy, made by putting other elements into a structure from the Materials Project or the Crystallography Open Database and relaxing it with the learned potential PET-OMat"}, "values": {"has_imaginary_modes": false, "highest_frequency_cm-1": 278, "optical_frequencies_at_gamma_cm-1": [57, 57, 57, 61, 61, 61, 62, 62, 79, 79, 79, 80, 80, 80, 199, 199, 199, 209, 213, 213, 213, 225, 225, 225, 227, 228, 228, 237, 237, 237, 241, 242, 242, 242, 249, 249, 249, 251, 251, 257, 257, 257, 260, 260, 260], "highest_longitudinal_frequency_at_gamma_cm-1": 278, "frequencies_at_zone_boundary_cm-1": {"L": [49, 49, 52, 52, 73, 73, 73, 80, 80, 80, 94, 101, 101, 105, 105, 105, 124, 126, 170, 170, 173, 173, 174, 179, 221, 221, 224, 225, 225, 233, 236, 241, 241, 243, 243, 251, 251, 252, 252, 252, 253, 255, 255, 255, 261, 262, 262, 269], "X": [64, 64, 70, 70, 74, 74, 74, 75, 96, 97, 97, 102, 102, 103, 111, 111, 127, 129, 153, 154, 154, 161, 189, 189, 196, 201, 224, 224, 228, 229, 236, 241, 241, 242, 243, 243, 245, 249, 249, 253, 253, 253, 258, 260, 264, 264, 267, 272]}, "dispersion_cm-1": {"(ζ, 0, 0)": {"ζ = 0": [0, 0, 0, 57, 57, 57, 61, 61, 61, 62, 62, 79, 79, 79, 80, 80, 80, 199, 199, 199, 209, 213, 213, 213, 225, 225, 225, 227, 228, 228, 237, 237, 237, 241, 242, 242, 242, 249, 249, 249, 251, 251, 257, 257, 257, 260, 260, 278], "ζ = 1/2*": [40, 40, 64, 64, 67, 68, 69, 76, 78, 78, 80, 80, 81, 89, 89, 94, 94, 178, 178, 178, 178, 185, 200, 200, 213, 216, 226, 226, 229, 234, 238, 239, 239, 243, 245, 245, 248, 249, 249, 251, 253, 255, 255, 255, 258, 261, 261, 277], "ζ = 1": [64, 64, 70, 70, 74, 74, 74, 75, 96, 97, 97, 102, 102, 103, 111, 111, 127, 129, 153, 154, 154, 161, 189, 189, 196, 201, 224, 224, 228, 229, 236, 241, 241, 242, 243, 243, 245, 249, 249, 253, 253, 253, 258, 260, 264, 264, 267, 272]}, "(ζ, ζ, 0)": {"ζ = 0": [0, 0, 0, 57, 57, 57, 61, 61, 61, 62, 62, 79, 79, 79, 80, 80, 80, 199, 199, 199, 209, 213, 213, 213, 225, 225, 225, 227, 228, 228, 237, 237, 237, 241, 242, 242, 242, 249, 249, 249, 251, 251, 257, 257, 257, 260, 260, 278], "ζ = 1/2*": [42, 61, 62, 65, 74, 77, 79, 80, 83, 86, 86, 90, 93, 95, 97, 99, 105, 153, 156, 171, 173, 179, 183, 193, 208, 214, 216, 227, 232, 236, 241, 242, 243, 244, 245, 247, 250, 251, 251, 252, 254, 254, 254, 255, 258, 262, 263, 270], "ζ = 1": [64, 64, 70, 70, 74, 74, 74, 75, 96, 97, 97, 102, 102, 103, 111, 111, 127, 129, 153, 154, 154, 161, 189, 189, 196, 201, 224, 224, 228, 229, 236, 241, 241, 242, 243, 243, 245, 249, 249, 253, 253, 253, 258, 260, 264, 264, 267, 272]}, "(ζ, ζ, ζ)": {"ζ = 0": [0, 0, 0, 57, 57, 57, 61, 61, 61, 62, 62, 79, 79, 79, 80, 80, 80, 199, 199, 199, 209, 213, 213, 213, 225, 225, 225, 227, 228, 228, 237, 237, 237, 241, 242, 242, 242, 249, 249, 249, 251, 251, 257, 257, 257, 260, 260, 278], "ζ = 1/4*": [29, 29, 59, 59, 65, 65, 66, 66, 76, 80, 80, 81, 81, 81, 90, 90, 91, 173, 186, 186, 191, 193, 193, 196, 223, 223, 226, 228, 228, 236, 236, 240, 240, 244, 244, 245, 248, 248, 249, 251, 251, 254, 255, 257, 257, 260, 260, 275], "ζ = 1/2": [49, 49, 52, 52, 73, 73, 73, 80, 80, 80, 94, 101, 101, 105, 105, 105, 124, 126, 170, 170, 173, 173, 174, 179, 221, 221, 224, 225, 225, 233, 236, 241, 241, 243, 243, 251, 251, 252, 252, 252, 253, 255, 255, 255, 261, 262, 262, 269]}}, "density_of_states": {"bin_width_cm-1": 20, "percent_of_modes": [0, 1, 3, 11, 15, 5, 1, 3, 6, 5, 6, 10, 28, 7]}, "mean_frequency_cm-1": 176, "mean_frequency_by_element_cm-1": {"Ga": 173, "Sb": 145, "As": 183}, "debye_temperature_of_the_mean_frequency_K": 338, "widest_gap_cm-1": 0, "zero_point_energy_meV_per_atom": 32.7, "vibrational_free_energy_meV_per_atom": {"50 K": 32, "100 K": 28, "200 K": 10, "298 K": -20, "600 K": -152, "1000 K": -387}, "vibrational_entropy_J_per_K_mol_atoms": {"50 K": 3.7, "100 K": 11.2, "200 K": 24.1, "298 K": 33.0, "600 K": 49.8, "1000 K": 62.4}, "isochoric_heat_capacity_J_per_K_mol_atoms": {"50 K": 6.9, "100 K": 15.0, "200 K": 21.5, "298 K": 23.3, "600 K": 24.5, "1000 K": 24.8}, "isochoric_specific_heat_at_298_K_J_per_g_K": 0.309, "mean_on_site_force_constant_N_per_m": {"Ga": 148, "Sb": 195, "As": 173}, "rms_displacement_along_one_axis_at_298_K_Å": {"Ga": 0.094, "Sb": 0.088, "As": 0.086}, "rms_displacement_along_one_axis_at_0_K_Å": {"Ga": 0.043, "Sb": 0.037, "As": 0.04}}, "ground_state": {"method": "r²SCAN", "program": "dft", "energy_above_hull_meV_per_atom": 18, "magnetic_order": "none"}, "notes_on_the_results": {"notes": ["The zone's boundary is listed only where a wave doubles the cell. The softest mode there has 45% of its kinetic energy on Ga, 31% on As and 24% on Sb, and moves the atoms mostly across the wavevector.", "The spectrum has no gap wider than 6 cm⁻¹.", "The remaining notes are on the crystal's structure and ground state.", "Without spin–orbit coupling, a narrow gap in r²SCAN of a compound of Sb, Te, Hg or Tl can be too wide as well as too narrow."]}, "run_times": {"this_property": ["r²SCAN single point (16 atoms, 6×6×6 k-mesh): 39 s on 4 vCPUs (AMD EPYC).", "r²SCAN single point, 26 runs: from 47 s (16 atoms, 6×6×6 k-mesh) to 1.9 min (32 atoms, 108 k-points) on 16 vCPUs, summing to 35 min.", "r²SCAN DFPT permittivity and Born charges with their ground state (16 atoms, 5×5×5 k-mesh, further k-points of its own for the field's response): 69 s on 16 vCPUs (AMD EPYC).", "phonopy, phonon spectrum and thermal properties from given force constants (16 atoms): 4 s on 4 vCPUs (Intel Xeon).", "phonopy, phonon density of states from given force constants (16 atoms): 2 s on 4 vCPUs (Intel Xeon).", "phonopy, phonon dispersion from given force constants (16 atoms): 2 s on 4 vCPUs (Intel Xeon).", "Together these used 9.8 vCPU-hours."]}}